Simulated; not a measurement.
{"material": "amorphous Pb₃₆Zr₃₄Al₃₀ oxide", "nominal_atomic_percent": {"Al": 12.05, "O": 59.84, "Pb": 14.46, "Zr": 13.65}, "how_its_cells_were_made": "The learned potential PET-MAD-S 1.6 cooled 6 melts of about 100 atoms (starting temperature 4000 to 4400 K) at 89 to 98 K/ps, with its pressure corrected to DFT's, to 45% of their starting temperature, and then to 300 K in a few ps. VASP, in r²SCAN+rVV10 without spin, then relaxed each glass's atoms and volume at 0 K. Springs kept the hot anions from pairing. So fast a quench leaves more disorder than a real glass has, and the composition may really crystallise or unmix.", "cell": "Number 1 of 6. One cell's values scatter about the glass's.", "atoms_in_the_cell": {"Al": 12, "O": 61, "Pb": 15, "Zr": 14}, "structure": {"method": "A learned potential's quench, last relaxed in r²SCAN+rVV10 by our DFT code.", "cubic_cell_side_angstrom": 11.566, "positions_angstrom": {"Al": [[7.04, 2.06, 5.81], [5.24, 1.7, 8.16], [4.1, 7.72, 8.79], [10.12, 2.35, 4.93], [5.22, 9.91, 10.69], [5.96, 9.42, 4.16], [10.26, 0.85, 11.33], [7.9, 1.53, 8.9], [6.49, 8.05, 6.97], [5.64, 6.59, 4.48], [4.44, 0.64, 4.01], [7.76, 5.34, 5.58]], "O": [[4.26, 5.9, 5.28], [8.63, 3.1, 8.4], [1.94, 10.61, 2.59], [8.77, 0.01, 8.58], [1.7, 2.8, 2.68], [4.28, 9.37, 9.35], [4.66, 9.13, 0.68], [1.07, 9.78, 5.74], [10.37, 7.34, 3.19], [7.63, 9.91, 3.99], [2.81, 7.98, 7.59], [8.75, 1.61, 10.65], [6.83, 3.86, 6.14], [4.47, 3.71, 2.99], [2.37, 4.03, 0.03], [11.42, 1.26, 4.28], [5.56, 7.09, 8.09], [2.34, 1.29, 0.25], [5.6, 1.77, 4.76], [7.88, 8.8, 7.75], [4.17, 1.02, 2.3], [1.69, 10.71, 8.5], [9.8, 10.66, 11.11], [0.9, 8.04, 10.04], [4.45, 2.93, 7.12], [0.09, 7.5, 6.92], [10.68, 5.97, 8.66], [5.1, 3.11, 0.54], [6.93, 9.91, 10.57], [9.3, 5.27, 4.86], [2.43, 2.07, 9.29], [10.95, 0.56, 1.44], [7.65, 3.07, 1.28], [5.66, 7.87, 3.32], [6.88, 6.87, 5.7], [11.51, 3.51, 9.12], [2.9, 0.55, 4.94], [10.57, 9.53, 8.28], [9.56, 8.3, 5.75], [10.91, 3.24, 6.22], [5.72, 9.25, 5.92], [1.2, 6.66, 4.62], [8.62, 1.61, 5.34], [0.12, 0.81, 10.2], [4.8, 10.55, 3.51], [2.26, 10.19, 11.47], [6.42, 5.06, 3.98], [11.46, 4.72, 2.14], [8.53, 5.68, 7.29], [4.51, 11.48, 11.16], [2.71, 3.8, 5.14], [3.58, 6.76, 10.14], [6.76, 1.26, 7.34], [6.28, 2.04, 9.62], [10.98, 9.93, 3.75], [5.41, 5.76, 0.77], [8.07, 5.64, 1.87], [9.86, 3.18, 3.38], [9.23, 7.84, 9.82], [10.86, 2.73, 0.27], [4.18, 0.36, 8.4]], "Pb": [[0.19, 10.07, 0.93], [10.84, 6.65, 10.74], [2.17, 5.91, 6.48], [8.94, 3.8, 11.21], [8.62, 10.45, 6.0], [1.93, 5.28, 2.98], [11.1, 0.32, 8.09], [2.55, 7.78, 0.15], [6.58, 1.25, 0.29], [6.75, 4.69, 8.34], [2.22, 2.22, 6.66], [9.17, 9.25, 2.55], [6.53, 7.62, 1.13], [3.67, 10.29, 6.81], [4.26, 4.6, 10.46]], "Zr": [[3.3, 2.67, 1.45], [9.73, 5.41, 2.98], [9.66, 7.53, 7.69], [6.26, 4.36, 1.94], [3.6, 10.8, 1.45], [11.36, 2.47, 2.29], [10.2, 4.17, 7.78], [11.38, 8.17, 4.9], [0.99, 8.83, 8.22], [1.06, 2.75, 10.55], [1.03, 11.18, 4.29], [4.69, 3.86, 5.04], [8.69, 9.83, 9.68], [2.78, 0.17, 9.95]]}}, "density": {"method": "The volume that VASP's r²SCAN+rVV10 gave after the learned potential's quench.", "known_error": "It was 4% from the measured density (root mean square) in 45 oxide glasses and dense films.", "g_per_cm3": 6.1}, "thermal_conductivity": {"method": "Calculated by the harmonic theory of Allen and Feldman, in r²SCAN+rVV10 without spin, by our plane-wave PAW DFT code. That relaxed the cell's atoms again at its volume, to 0.003 eV/Å, and found its force constants by perturbation theory, at 500 eV and Γ. They were interpolated to 4×4×4 wavevectors, with the long-ranged forces of the Born charges. A mode's diffusivity sums its couplings to the others by the heat flux, and we gave that sum's delta function a Gaussian's standard deviation of 1 meV, which is four spacings of the lower half of the modes. The modes have Bose–Einstein statistics, and the structure is frozen at every temperature. Anharmonicity, the long free paths of sound waves, any electrons' heat and a film's interfaces are left out.", "known_error": "It usually reads low, and it failed its check on films. For about 55 bulk oxide glasses at room temperature, it gave a median 0.8 of the measured value, and 0.65 to 1.1 for eight in ten. About a quarter of those were measured as diffusivities, which we multiplied by our own heat capacities. For 19 oxide and nitride films the median was 0.8 too, but that range was 0.5 to 1.6, and it predicted the changes between one laboratory's films no better than assuming none. In–Zn and In–Ga–Zn oxides read 0.45 to 0.75, and no oxide of Hf or Zr could be checked. Other temperatures are nearly unchecked, and the cold values can be much lower still, as Si₃N₄'s was at 100 K.", "at_300_k_w_per_m_k": 0.625, "along_x_y_and_z_at_300_k_w_per_m_k": [0.672, 0.618, 0.584], "by_temperature_w_per_m_k": {"100 K": 0.307, "150 K": 0.429, "200 K": 0.518, "250 K": 0.581, "300 K": 0.625, "400 K": 0.68, "500 K": 0.71, "600 K": 0.728}}, "dielectric_response": {"method": "Perturbation theory in r²SCAN+rVV10 by our DFT code, on a shifted 2×2×2 mesh, with the ions' part from the harmonic modes at Γ. One soft mode can dominate that part in a cell.", "known_error": "These weren't themselves checked against measurements. In 356 oxide cells both constants were a median 2% above those of a method in VASP, whose static constant erred by about 25% against measured oxides. That one was 1.6 to 1.8 times too high for five of nine films with much La or Zr, and only 0.4 to 0.6 of the four highest measured constants, those of Nb₂O₅, SrTa₂O₆, LaLuO₃ and a bismuth borate.", "electronic_dielectric_constant": 4.31, "static_dielectric_constant": 17.7, "mean_born_charges_e": {"Al": 2.85, "O": -2.4, "Pb": 2.95, "Zr": 4.85}}, "run_times": ["r²SCAN+rVV10 relaxation, perturbation theory with a field and Allen–Feldman sums in our DFT code (102 atoms): 674 s on 16 vCPUs (AMD EPYC)."]}